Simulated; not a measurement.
{"material": "amorphous Ba₀.₇Si₀.₃O₁.₃ on GaN", "family": "amorphous insulators on GaN and silicon carbide", "design": {"channel": "GaN", "host": "Ba", "guest": "Si", "share": 0.3, "nitrogen": 0}, "what": "one periodic stack of amorphous Ba₀.₇Si₀.₃O₁.₃ and GaN(0001), with two interfaces", "formula": "Ba31Ga120H18N120O66Si13", "method": "Quenched from the melt with the learned potential PET-MAD, and partly relaxed in r²SCAN with the channel's inner planes held. The barriers use this stack's line-up, HSE06 edges for the channel, and dielectric-dependent PBE0 edges for the vibrating glass. The channel is two mirrored halves, whose backs are capped with hydrogen and face each other across a gap.", "check_against_measurements": {"summary": "Barriers for holes were compared with 18 photoemission values from three groups, mostly of simple oxides on GaN. A change of insulator within one group's values was 0.63 eV off, against 1.03 eV for predicting no change, but among the metal oxides alone it was hardly better than predicting no change. Barriers for electrons failed the same check (1.6 eV off, no better than no change), and oxynitrides, the interface's own dipole and the other properties are unchecked.", "properties": {"barrier for holes": {"bar": "missed, with an error in a change of 0.63 eV, where 0.5 was allowed and predicting no change gives 1.03", "least_change_taken_as_resolved": "0.65 eV"}}, "failed": {"barrier for electrons": "an error in a change of 1.63 eV, against a bar of 0.50 and 1.60 for predicting no change"}}, "known_limit": "Against 12 measured cases on GaN and SiC, ten of this method's conduction edges were within about 0.8 eV, as often high as low. MgO's was about 3 eV too low, and that of an oxide of Al and Ti 1.5 eV too high. So a change in the barrier for electrons between insulators was no better than predicting none.", "caveats": ["By our own rule, a cell is partly crystallised if its cations' strongest Bragg peak is over half a perfect crystal's. Glassy ones have 0.15 to 0.4 of it, and some lie between.", "The hybrid's gaps of these glasses can miss those of real films by about 2 eV either way. Silica's is 9.9 eV against a measured 8.9 (Afanas'ev and Stesmans, 2000), and MgO's barriers on GaN are 2.3 eV for holes and 0.1 for electrons, against a measured 1.2 and 2.8 (Supardan and colleagues, 2019)."], "quench_ps": 13.8, "partly_crystallised": false, "strongest_bragg_peak_of_the_cations": 0.405, "barriers_ev": {"electrons": 1.198, "holes": 1.129}, "r2scan_gap_at_one_k_point_ev": 2.424, "largest_force_left_ev_angstrom": 0.092, "structure_from_learned_potential": {"lattice_angstrom": [[9.567, 5.524, 0.0], [-9.567, 5.524, 0.0], [0.0, 0.0, 50.737]], "sites_fractional": [["Ga", 0.9992, 0.5014, 0.5527], ["Ga", 0.1668, 0.8359, 0.5547], ["Ga", 0.9813, 0.9877, 0.5473], ["Ga", 0.1601, 0.3293, 0.5524], ["Ga", 0.3321, 0.6628, 0.5569], ["Ga", 0.3222, 0.162, 0.556], ["Ga", 0.4977, 0.4986, 0.5543], ["Ga", 0.6801, 0.8347, 0.5497], ["Ga", 0.5048, 0.9988, 0.5539], ["Ga", 0.6648, 0.3424, 0.5546], ["Ga", 0.8351, 0.6874, 0.552], ["Ga", 0.8304, 0.172, 0.5533], ["N", 0.1692, 0.6685, 0.5418], ["N", 0.3358, 0.0009, 0.5419], ["N", 0.156, 0.1596, 0.5406], ["N", 0.3306, 0.4963, 0.5417], ["N", 0.5032, 0.828, 0.5415], ["N", 0.4923, 0.3299, 0.5417], ["N", 0.6593, 0.6593, 0.5388], ["N", 0.8279, 0.0104, 0.5377], ["N", 0.6667, 0.176, 0.5413], ["N", 0.8335, 0.5112, 0.5424], ["N", 0.0054, 0.835, 0.5378], ["N", 0.9971, 0.3351, 0.5393], ["Ga", 0.1678, 0.6673, 0.5029], ["Ga", 0.3335, 0.0003, 0.503], ["Ga", 0.1671, 0.1668, 0.5019], ["Ga", 0.3336, 0.5005, 0.5027], ["Ga", 0.4992, 0.832, 0.5026], ["Ga", 0.4987, 0.3326, 0.5029], ["Ga", 0.6652, 0.6646, 0.5009], ["Ga", 0.8321, 0.0021, 0.5], ["Ga", 0.6666, 0.1681, 0.5025], ["Ga", 0.8332, 0.5012, 0.5026], ["Ga", 0.0014, 0.8324, 0.5003], ["Ga", 0.9995, 0.3332, 0.5016], ["N", 0.0, 0.5, 0.4892], ["N", 0.1667, 0.8333, 0.4892], ["N", 0.0, 0.0, 0.4892], ["N", 0.1667, 0.3333, 0.4892], ["N", 0.3333, 0.6667, 0.4892], ["N", 0.3333, 0.1667, 0.4892], ["N", 0.5, 0.5, 0.4892], ["N", 0.6667, 0.8333, 0.4892], ["N", 0.5, 0.0, 0.4892], ["N", 0.6667, 0.3333, 0.4892], ["N", 0.8333, 0.6667, 0.4892], ["N", 0.8333, 0.1667, 0.4892], ["Ga", 0.0, 0.5, 0.4506], ["Ga", 0.1667, 0.8333, 0.4506], ["Ga", 0.0, 0.0, 0.4506], ["Ga", 0.1667, 0.3333, 0.4506], ["Ga", 0.3333, 0.6667, 0.4506], ["Ga", 0.3333, 0.1667, 0.4506], ["Ga", 0.5, 0.5, 0.4506], ["Ga", 0.6667, 0.8333, 0.4506], ["Ga", 0.5, 0.0, 0.4506], ["Ga", 0.6667, 0.3333, 0.4506], ["Ga", 0.8333, 0.6667, 0.4506], ["Ga", 0.8333, 0.1667, 0.4506], ["N", 0.1667, 0.6667, 0.438], ["N", 0.3333, 1.0, 0.438], ["N", 0.1667, 0.1667, 0.438], ["N", 0.3333, 0.5, 0.438], ["N", 0.5, 0.8333, 0.438], ["N", 0.5, 0.3333, 0.438], ["N", 0.6667, 0.6667, 0.438], ["N", 0.8333, 1.0, 0.438], ["N", 0.6667, 0.1667, 0.438], ["N", 0.8333, 0.5, 0.438], ["N", 0.0, 0.8333, 0.438], ["N", 1.0, 0.3333, 0.438], ["Ga", 0.1667, 0.6667, 0.3994], ["Ga", 0.3333, 1.0, 0.3994], ["Ga", 0.1667, 0.1667, 0.3994], ["Ga", 0.3333, 0.5, 0.3994], ["Ga", 0.5, 0.8333, 0.3994], ["Ga", 0.5, 0.3333, 0.3994], ["Ga", 0.6667, 0.6667, 0.3994], ["Ga", 0.8333, 1.0, 0.3994], ["Ga", 0.6667, 0.1667, 0.3994], ["Ga", 0.8333, 0.5, 0.3994], ["Ga", 0.0, 0.8333, 0.3994], ["Ga", 1.0, 0.3333, 0.3994], ["N", 0.0, 0.5, 0.3868], ["N", 0.1667, 0.8333, 0.3868], ["N", 0.0, 0.0, 0.3868], ["N", 0.1667, 0.3333, 0.3868], ["N", 0.3333, 0.6667, 0.3868], ["N", 0.3333, 0.1667, 0.3868], ["N", 0.5, 0.5, 0.3868], ["N", 0.6667, 0.8333, 0.3868], ["N", 0.5, 0.0, 0.3868], ["N", 0.6667, 0.3333, 0.3868], ["N", 0.8333, 0.6667, 0.3868], ["N", 0.8333, 0.1667, 0.3868], ["Ga", 0.0, 0.5, 0.3482], ["Ga", 0.1667, 0.8333, 0.3482], ["Ga", 0.0, 0.0, 0.3482], ["Ga", 0.1667, 0.3333, 0.3482], ["Ga", 0.3333, 0.6667, 0.3482], ["Ga", 0.3333, 0.1667, 0.3482], ["Ga", 0.5, 0.5, 0.3482], ["Ga", 0.6667, 0.8333, 0.3482], ["Ga", 0.5, 0.0, 0.3482], ["Ga", 0.6667, 0.3333, 0.3482], ["Ga", 0.8333, 0.6667, 0.3482], ["Ga", 0.8333, 0.1667, 0.3482], ["N", 0.1667, 0.6667, 0.3356], ["N", 0.3333, 1.0, 0.3356], ["N", 0.1667, 0.1667, 0.3356], ["N", 0.3333, 0.5, 0.3356], ["N", 0.5, 0.8333, 0.3356], ["N", 0.5, 0.3333, 0.3356], ["N", 0.6667, 0.6667, 0.3356], ["N", 0.8333, 1.0, 0.3356], ["N", 0.6667, 0.1667, 0.3356], ["N", 0.8333, 0.5, 0.3356], ["N", 0.0, 0.8333, 0.3356], ["N", 1.0, 0.3333, 0.3356], ["H", 0.3333, 1.0, 0.3155], ["H", 0.1667, 0.1667, 0.3155], ["H", 0.3333, 0.5, 0.3155], ["H", 0.5, 0.8333, 0.3155], ["H", 0.6667, 0.6667, 0.3155], ["H", 0.6667, 0.1667, 0.3155], ["H", 0.8333, 0.5, 0.3155], ["H", 0.0, 0.8333, 0.3155], ["H", 1.0, 0.3333, 0.3155], ["Ga", 0.013, 0.5012, 0.9999], ["Ga", 0.1655, 0.8337, 0.9976], ["Ga", 0.9996, 0.0023, 0.0013], ["Ga", 0.1692, 0.3324, 0.0012], ["Ga", 0.3388, 0.6693, 0.002], ["Ga", 0.3396, 0.1708, 0.0021], ["Ga", 0.5016, 0.5037, 0.0018], ["Ga", 0.6684, 0.8383, 0.9992], ["Ga", 0.4986, 0.0018, 0.9977], ["Ga", 0.6689, 0.3367, 0.9999], ["Ga", 0.8342, 0.6745, 0.0013], ["Ga", 0.8349, 0.1704, 0.9958], ["N", 0.1712, 0.6714, 0.0127], ["N", 0.3319, 0.9995, 0.0121], ["N", 0.1689, 0.1666, 0.0126], ["N", 0.3344, 0.4997, 0.014], ["N", 0.5038, 0.8382, 0.0121], ["N", 0.5054, 0.3383, 0.014], ["N", 0.6665, 0.6711, 0.0133], ["N", 0.8334, 0.0053, 0.0122], ["N", 0.6675, 0.1691, 0.0111], ["N", 0.8412, 0.5051, 0.0101], ["N", 0.0028, 0.8369, 0.0131], ["N", 0.0008, 0.3316, 0.0125], ["Ga", 0.1671, 0.6678, 0.0511], ["Ga", 0.3332, 0.9989, 0.0506], ["Ga", 0.1668, 0.1666, 0.0514], ["Ga", 0.3334, 0.4998, 0.0519], ["Ga", 0.5013, 0.8348, 0.0508], ["Ga", 0.5011, 0.334, 0.0519], ["Ga", 0.6666, 0.6678, 0.0515], ["Ga", 0.8329, 0.0013, 0.0506], ["Ga", 0.667, 0.1664, 0.05], ["Ga", 0.8346, 0.5005, 0.0505], ["Ga", 0.0015, 0.8342, 0.0512], ["Ga", 0.999, 0.3321, 0.0508], ["N", 0.0, 0.5, 0.0638], ["N", 0.1667, 0.8333, 0.0638], ["N", 0.0, 0.0, 0.0638], ["N", 0.1667, 0.3333, 0.0638], ["N", 0.3333, 0.6667, 0.0638], ["N", 0.3333, 0.1667, 0.0638], ["N", 0.5, 0.5, 0.0638], ["N", 0.6667, 0.8333, 0.0638], ["N", 0.5, 0.0, 0.0638], ["N", 0.6667, 0.3333, 0.0638], ["N", 0.8333, 0.6667, 0.0638], ["N", 0.8333, 0.1667, 0.0638], ["Ga", 0.0, 0.5, 0.1024], ["Ga", 0.1667, 0.8333, 0.1024], ["Ga", 0.0, 0.0, 0.1024], ["Ga", 0.1667, 0.3333, 0.1024], ["Ga", 0.3333, 0.6667, 0.1024], ["Ga", 0.3333, 0.1667, 0.1024], ["Ga", 0.5, 0.5, 0.1024], ["Ga", 0.6667, 0.8333, 0.1024], ["Ga", 0.5, 0.0, 0.1024], ["Ga", 0.6667, 0.3333, 0.1024], ["Ga", 0.8333, 0.6667, 0.1024], ["Ga", 0.8333, 0.1667, 0.1024], ["N", 0.1667, 0.6667, 0.115], ["N", 0.3333, 1.0, 0.115], ["N", 0.1667, 0.1667, 0.115], ["N", 0.3333, 0.5, 0.115], ["N", 0.5, 0.8333, 0.115], ["N", 0.5, 0.3333, 0.115], ["N", 0.6667, 0.6667, 0.115], ["N", 0.8333, 1.0, 0.115], ["N", 0.6667, 0.1667, 0.115], ["N", 0.8333, 0.5, 0.115], ["N", 0.0, 0.8333, 0.115], ["N", 1.0, 0.3333, 0.115], ["Ga", 0.1667, 0.6667, 0.1536], ["Ga", 0.3333, 1.0, 0.1536], ["Ga", 0.1667, 0.1667, 0.1536], ["Ga", 0.3333, 0.5, 0.1536], ["Ga", 0.5, 0.8333, 0.1536], ["Ga", 0.5, 0.3333, 0.1536], ["Ga", 0.6667, 0.6667, 0.1536], ["Ga", 0.8333, 1.0, 0.1536], ["Ga", 0.6667, 0.1667, 0.1536], ["Ga", 0.8333, 0.5, 0.1536], ["Ga", 0.0, 0.8333, 0.1536], ["Ga", 1.0, 0.3333, 0.1536], ["N", 0.0, 0.5, 0.1662], ["N", 0.1667, 0.8333, 0.1662], ["N", 0.0, 0.0, 0.1662], ["N", 0.1667, 0.3333, 0.1662], ["N", 0.3333, 0.6667, 0.1662], ["N", 0.3333, 0.1667, 0.1662], ["N", 0.5, 0.5, 0.1662], ["N", 0.6667, 0.8333, 0.1662], ["N", 0.5, 0.0, 0.1662], ["N", 0.6667, 0.3333, 0.1662], ["N", 0.8333, 0.6667, 0.1662], ["N", 0.8333, 0.1667, 0.1662], ["Ga", 0.0, 0.5, 0.2048], ["Ga", 0.1667, 0.8333, 0.2048], ["Ga", 0.0, 0.0, 0.2048], ["Ga", 0.1667, 0.3333, 0.2048], ["Ga", 0.3333, 0.6667, 0.2048], ["Ga", 0.3333, 0.1667, 0.2048], ["Ga", 0.5, 0.5, 0.2048], ["Ga", 0.6667, 0.8333, 0.2048], ["Ga", 0.5, 0.0, 0.2048], ["Ga", 0.6667, 0.3333, 0.2048], ["Ga", 0.8333, 0.6667, 0.2048], ["Ga", 0.8333, 0.1667, 0.2048], ["N", 0.1667, 0.6667, 0.2174], ["N", 0.3333, 1.0, 0.2174], ["N", 0.1667, 0.1667, 0.2174], ["N", 0.3333, 0.5, 0.2174], ["N", 0.5, 0.8333, 0.2174], ["N", 0.5, 0.3333, 0.2174], ["N", 0.6667, 0.6667, 0.2174], ["N", 0.8333, 1.0, 0.2174], ["N", 0.6667, 0.1667, 0.2174], ["N", 0.8333, 0.5, 0.2174], ["N", 0.0, 0.8333, 0.2174], ["N", 1.0, 0.3333, 0.2174], ["H", 0.3333, 1.0, 0.2375], ["H", 0.1667, 0.1667, 0.2375], ["H", 0.3333, 0.5, 0.2375], ["H", 0.5, 0.8333, 0.2375], ["H", 0.6667, 0.6667, 0.2375], ["H", 0.6667, 0.1667, 0.2375], ["H", 0.8333, 0.5, 0.2375], ["H", 0.0, 0.8333, 0.2375], ["H", 1.0, 0.3333, 0.2375], ["Ba", 0.6041, 0.2023, 0.8166], ["O", 0.29, 0.1568, 0.5913], ["O", 0.1366, 0.8956, 0.7892], ["O", 0.9885, 0.4592, 0.5883], ["O", 0.4542, 0.7516, 0.8083], ["Ba", 0.561, 0.8181, 0.6147], ["Ba", 0.6261, 0.877, 0.8454], ["O", 0.0669, 0.5055, 0.9636], ["O", 0.6221, 0.1256, 0.8715], ["O", 0.1346, 0.2972, 0.7307], ["O", 0.2155, 0.2821, 0.822], ["O", 0.1579, 0.0636, 0.7239], ["Ba", 0.4313, 0.5057, 0.8122], ["O", 0.0004, 0.1144, 0.6907], ["O", 0.2331, 0.7661, 0.6884], ["Si", 0.8397, 0.8546, 0.953], ["Ba", 0.9555, 0.6269, 0.6975], ["O", 0.4158, 0.8528, 0.8734], ["O", 0.8304, 0.7264, 0.7358], ["O", 0.7023, 0.0621, 0.7192], ["O", 0.0268, 0.6283, 0.839], ["O", 0.8582, 0.1771, 0.5899], ["Si", 0.4999, 0.3485, 0.9537], ["Si", 0.3673, 0.7995, 0.6697], ["O", 0.7677, 0.7347, 0.8418], ["Ba", 0.4636, 0.1234, 0.6153], ["O", 0.1141, 0.1068, 0.887], ["Si", 0.4529, 0.0168, 0.8739], ["O", 0.5072, 0.4894, 0.9653], ["O", 0.8328, 0.8437, 0.5744], ["O", 0.0182, 0.3441, 0.6313], ["Ba", 0.6402, 0.1573, 0.9318], ["Ba", 0.8965, 0.6717, 0.8021], ["Ba", 0.2341, 0.0074, 0.6778], ["O", 0.4836, 0.0944, 0.6995], ["Ba", 0.8401, 0.4301, 0.8674], ["O", 0.9927, 0.3303, 0.8783], ["Ba", 0.8985, 0.3332, 0.7412], ["O", 0.1843, 0.3489, 0.9645], ["O", 0.5663, 0.6759, 0.7345], ["Ba", 0.9975, 0.1692, 0.8457], ["O", 0.5395, 0.9943, 0.5884], ["Ba", 0.766, 0.8681, 0.6974], ["O", 0.6922, 0.8435, 0.9622], ["O", 0.4667, 0.2986, 0.7803], ["Ba", 0.5675, 0.3631, 0.6866], ["O", 0.3676, 0.2074, 0.9659], ["O", 0.2804, 0.2718, 0.6891], ["Ba", 0.1969, 0.1477, 0.7774], ["Ba", 0.2933, 0.5691, 0.7172], ["Ba", 0.1982, 0.5802, 0.8753], ["O", 0.6579, 0.3696, 0.5912], ["Ba", 0.3639, 0.2571, 0.8734], ["O", 0.7831, 0.8413, 0.6427], ["Ba", 0.923, 0.5894, 0.9384], ["O", 0.342, 0.6388, 0.9659], ["O", 0.7656, 0.6076, 0.6209], ["O", 0.2286, 0.5079, 0.9226], ["O", 0.1245, 0.8326, 0.5893], ["Ba", 0.9917, 0.8286, 0.8775], ["O", 0.7419, 0.3922, 0.777], ["Ba", 0.3097, 0.4332, 0.627], ["Si", 0.665, 0.5888, 0.8581], ["Ba", 0.1917, 0.846, 0.7438], ["O", 0.8297, 0.7119, 0.9655], ["Ba", 0.1325, 0.668, 0.6209], ["O", 0.5259, 0.382, 0.6342], ["Si", 0.6134, 0.4106, 0.7682], ["O", 0.4793, 0.9903, 0.9622], ["O", 0.7434, 0.6309, 0.674], ["O", 0.1312, 0.3175, 0.5886], ["Si", 0.6711, 0.6237, 0.7434], ["O", 0.0899, 0.5837, 0.7376], ["O", 0.3905, 0.0441, 0.9011], ["O", 0.7308, 0.0697, 0.8103], ["O", 0.356, 0.6585, 0.6575], ["O", 0.6468, 0.3521, 0.9628], ["Si", 0.207, 0.4985, 0.9542], ["O", 0.4895, 0.3498, 0.9221], ["Si", 0.9934, 0.3228, 0.5999], ["O", 0.8304, 0.378, 0.6946], ["Ba", 0.6212, 0.8958, 0.7715], ["O", 0.5095, 0.8723, 0.6893], ["Ba", 0.3206, 0.8039, 0.9308], ["O", 0.8368, 0.188, 0.9603], ["O", 0.6481, 0.5774, 0.7759], ["Ba", 0.0097, 0.2164, 0.9222], ["Si", 0.536, 0.9948, 0.7128], ["O", 0.7421, 0.5892, 0.8857], ["O", 0.6171, 0.4535, 0.7362], ["O", 0.6368, 0.4533, 0.8397], ["Ba", 0.1956, 0.0338, 0.9341], ["Ba", 0.5687, 0.6242, 0.9202], ["O", 0.9795, 0.9938, 0.9643], ["Si", 0.1433, 0.1911, 0.709], ["O", 0.0815, 0.691, 0.901], ["Ba", 0.0297, 0.9789, 0.6095], ["O", 0.536, 0.527, 0.5912], ["O", 0.144, 0.8187, 0.9618], ["O", 0.3793, 0.9062, 0.6465], ["O", 0.4473, 0.9113, 0.7392], ["O", 0.3317, 0.6498, 0.5927], ["O", 0.9891, 0.7858, 0.6494], ["Ba", 0.263, 0.8148, 0.8206], ["O", 0.5136, 0.5783, 0.8645], ["Ba", 0.8524, 0.2075, 0.6689], ["Si", 0.6229, 0.4708, 0.6094], ["Si", 0.8173, 0.715, 0.647], ["O", 0.8527, 0.8481, 0.9215], ["O", 0.3817, 0.048, 0.848]]}, "structure_after_r2scan": {"lattice_angstrom": [[9.567, 5.524, 0.0], [-9.567, 5.524, 0.0], [0.0, 0.0, 50.737]], "sites_fractional": [["Ga", 0.0003, 0.5007, 0.5526], ["Ga", 0.1682, 0.8344, 0.5546], ["Ga", 0.9817, 0.9873, 0.5481], ["Ga", 0.1609, 0.3286, 0.5521], ["Ga", 0.3332, 0.6615, 0.5565], ["Ga", 0.3234, 0.161, 0.556], ["Ga", 0.4987, 0.4976, 0.5542], ["Ga", 0.681, 0.8348, 0.5497], ["Ga", 0.5057, 0.997, 0.554], ["Ga", 0.666, 0.3418, 0.5547], ["Ga", 0.8363, 0.6856, 0.5518], ["Ga", 0.8309, 0.1713, 0.5533], ["N", 0.1698, 0.6672, 0.5416], ["N", 0.337, 0.0001, 0.5419], ["N", 0.157, 0.1587, 0.5408], ["N", 0.3319, 0.495, 0.5415], ["N", 0.5041, 0.827, 0.5414], ["N", 0.4937, 0.3294, 0.5418], ["N", 0.6611, 0.6595, 0.539], ["N", 0.829, 0.01, 0.5377], ["N", 0.6672, 0.1752, 0.5414], ["N", 0.8344, 0.5101, 0.5423], ["N", 0.0063, 0.8348, 0.538], ["N", 0.9976, 0.3342, 0.5392], ["Ga", 0.1678, 0.6672, 0.5028], ["Ga", 0.3338, 0.0003, 0.5031], ["Ga", 0.1669, 0.1664, 0.502], ["Ga", 0.3337, 0.5003, 0.5027], ["Ga", 0.4993, 0.8319, 0.5025], ["Ga", 0.4988, 0.3324, 0.5029], ["Ga", 0.6652, 0.6646, 0.5009], ["Ga", 0.8325, 0.0023, 0.5001], ["Ga", 0.6667, 0.168, 0.5026], ["Ga", 0.8334, 0.501, 0.5026], ["Ga", 0.0017, 0.8326, 0.5005], ["Ga", 0.9995, 0.3331, 0.5015], ["N", 0.0, 0.5, 0.4892], ["N", 0.1667, 0.8333, 0.4892], ["N", 0.0, 0.0, 0.4892], ["N", 0.1667, 0.3333, 0.4892], ["N", 0.3333, 0.6667, 0.4892], ["N", 0.3333, 0.1667, 0.4892], ["N", 0.5, 0.5, 0.4892], ["N", 0.6667, 0.8333, 0.4892], ["N", 0.5, 0.0, 0.4892], ["N", 0.6667, 0.3333, 0.4892], ["N", 0.8333, 0.6667, 0.4892], ["N", 0.8333, 0.1667, 0.4892], ["Ga", 0.0, 0.5, 0.4506], ["Ga", 0.1667, 0.8333, 0.4506], ["Ga", 0.0, 0.0, 0.4506], ["Ga", 0.1667, 0.3333, 0.4506], ["Ga", 0.3333, 0.6667, 0.4506], ["Ga", 0.3333, 0.1667, 0.4506], ["Ga", 0.5, 0.5, 0.4506], ["Ga", 0.6667, 0.8333, 0.4506], ["Ga", 0.5, 0.0, 0.4506], ["Ga", 0.6667, 0.3333, 0.4506], ["Ga", 0.8333, 0.6667, 0.4506], ["Ga", 0.8333, 0.1667, 0.4506], ["N", 0.1667, 0.6667, 0.438], ["N", 0.3333, 1.0, 0.438], ["N", 0.1667, 0.1667, 0.438], ["N", 0.3333, 0.5, 0.438], ["N", 0.5, 0.8333, 0.438], ["N", 0.5, 0.3333, 0.438], ["N", 0.6667, 0.6667, 0.438], ["N", 0.8333, 1.0, 0.438], ["N", 0.6667, 0.1667, 0.438], ["N", 0.8333, 0.5, 0.438], ["N", 0.0, 0.8333, 0.438], ["N", 1.0, 0.3333, 0.438], ["Ga", 0.1667, 0.6667, 0.3994], ["Ga", 0.3333, 1.0, 0.3994], ["Ga", 0.1667, 0.1667, 0.3994], ["Ga", 0.3333, 0.5, 0.3994], ["Ga", 0.5, 0.8333, 0.3994], ["Ga", 0.5, 0.3333, 0.3994], ["Ga", 0.6667, 0.6667, 0.3994], ["Ga", 0.8333, 1.0, 0.3994], ["Ga", 0.6667, 0.1667, 0.3994], ["Ga", 0.8333, 0.5, 0.3994], ["Ga", 0.0, 0.8333, 0.3994], ["Ga", 1.0, 0.3333, 0.3994], ["N", 0.0, 0.5, 0.3868], ["N", 0.1667, 0.8333, 0.3868], ["N", 0.0, 0.0, 0.3868], ["N", 0.1667, 0.3333, 0.3868], ["N", 0.3333, 0.6667, 0.3868], ["N", 0.3333, 0.1667, 0.3868], ["N", 0.5, 0.5, 0.3868], ["N", 0.6667, 0.8333, 0.3868], ["N", 0.5, 0.0, 0.3868], ["N", 0.6667, 0.3333, 0.3868], ["N", 0.8333, 0.6667, 0.3868], ["N", 0.8333, 0.1667, 0.3868], ["Ga", 0.0, 0.5, 0.3482], ["Ga", 0.1667, 0.8333, 0.3482], ["Ga", 0.0, 0.0, 0.3482], ["Ga", 0.1667, 0.3333, 0.3482], ["Ga", 0.3333, 0.6667, 0.3482], ["Ga", 0.3333, 0.1667, 0.3482], ["Ga", 0.5, 0.5, 0.3482], ["Ga", 0.6667, 0.8333, 0.3482], ["Ga", 0.5, 0.0, 0.3482], ["Ga", 0.6667, 0.3333, 0.3482], ["Ga", 0.8333, 0.6667, 0.3482], ["Ga", 0.8333, 0.1667, 0.3482], ["N", 0.1667, 0.6667, 0.3356], ["N", 0.3333, 1.0, 0.3356], ["N", 0.1667, 0.1667, 0.3356], ["N", 0.3333, 0.5, 0.3356], ["N", 0.5, 0.8333, 0.3356], ["N", 0.5, 0.3333, 0.3356], ["N", 0.6667, 0.6667, 0.3356], ["N", 0.8333, 1.0, 0.3356], ["N", 0.6667, 0.1667, 0.3356], ["N", 0.8333, 0.5, 0.3356], ["N", 0.0, 0.8333, 0.3356], ["N", 1.0, 0.3333, 0.3356], ["H", 0.3333, 1.0, 0.3155], ["H", 0.1667, 0.1667, 0.3155], ["H", 0.3333, 0.5, 0.3155], ["H", 0.5, 0.8333, 0.3155], ["H", 0.6667, 0.6667, 0.3155], ["H", 0.6667, 0.1667, 0.3155], ["H", 0.8333, 0.5, 0.3155], ["H", 0.0, 0.8333, 0.3155], ["H", 1.0, 0.3333, 0.3155], ["Ga", 0.0134, 0.4994, 0.9998], ["Ga", 0.1639, 0.8309, 0.9976], ["Ga", 0.9981, 0.9997, 0.001], ["Ga", 0.168, 0.3297, 0.0014], ["Ga", 0.3384, 0.6665, 0.0015], ["Ga", 0.3385, 0.1684, 0.0025], ["Ga", 0.5009, 0.501, 0.0016], ["Ga", 0.6675, 0.8362, 0.9992], ["Ga", 0.496, 0.9977, 0.9974], ["Ga", 0.6676, 0.3336, 1.0], ["Ga", 0.8333, 0.6724, 0.0012], ["Ga", 0.8337, 0.1684, 0.9959], ["N", 0.1714, 0.6694, 0.0126], ["N", 0.3306, 0.9969, 0.0122], ["N", 0.1673, 0.1638, 0.0127], ["N", 0.3339, 0.4973, 0.0139], ["N", 0.5026, 0.8353, 0.0121], ["N", 0.5049, 0.3363, 0.0142], ["N", 0.6656, 0.6688, 0.0132], ["N", 0.8327, 0.0034, 0.0122], ["N", 0.6655, 0.1658, 0.0111], ["N", 0.841, 0.503, 0.0099], ["N", 0.0016, 0.8349, 0.0131], ["N", 0.0, 0.3297, 0.0126], ["Ga", 0.1672, 0.6677, 0.0509], ["Ga", 0.333, 0.9984, 0.0506], ["Ga", 0.1664, 0.1661, 0.0514], ["Ga", 0.3334, 0.4997, 0.0518], ["Ga", 0.501, 0.8344, 0.0507], ["Ga", 0.5011, 0.334, 0.0519], ["Ga", 0.6663, 0.6676, 0.0514], ["Ga", 0.8328, 0.0012, 0.0506], ["Ga", 0.6666, 0.1657, 0.05], ["Ga", 0.8346, 0.5003, 0.0504], ["Ga", 0.0014, 0.8341, 0.0512], ["Ga", 0.9988, 0.3319, 0.0509], ["N", 0.0, 0.5, 0.0638], ["N", 0.1667, 0.8333, 0.0638], ["N", 0.0, 0.0, 0.0638], ["N", 0.1667, 0.3333, 0.0638], ["N", 0.3333, 0.6667, 0.0638], ["N", 0.3333, 0.1667, 0.0638], ["N", 0.5, 0.5, 0.0638], ["N", 0.6667, 0.8333, 0.0638], ["N", 0.5, 0.0, 0.0638], ["N", 0.6667, 0.3333, 0.0638], ["N", 0.8333, 0.6667, 0.0638], ["N", 0.8333, 0.1667, 0.0638], ["Ga", 0.0, 0.5, 0.1024], ["Ga", 0.1667, 0.8333, 0.1024], ["Ga", 0.0, 0.0, 0.1024], ["Ga", 0.1667, 0.3333, 0.1024], ["Ga", 0.3333, 0.6667, 0.1024], ["Ga", 0.3333, 0.1667, 0.1024], ["Ga", 0.5, 0.5, 0.1024], ["Ga", 0.6667, 0.8333, 0.1024], ["Ga", 0.5, 0.0, 0.1024], ["Ga", 0.6667, 0.3333, 0.1024], ["Ga", 0.8333, 0.6667, 0.1024], ["Ga", 0.8333, 0.1667, 0.1024], ["N", 0.1667, 0.6667, 0.115], ["N", 0.3333, 1.0, 0.115], ["N", 0.1667, 0.1667, 0.115], ["N", 0.3333, 0.5, 0.115], ["N", 0.5, 0.8333, 0.115], ["N", 0.5, 0.3333, 0.115], ["N", 0.6667, 0.6667, 0.115], ["N", 0.8333, 1.0, 0.115], ["N", 0.6667, 0.1667, 0.115], ["N", 0.8333, 0.5, 0.115], ["N", 0.0, 0.8333, 0.115], ["N", 1.0, 0.3333, 0.115], ["Ga", 0.1667, 0.6667, 0.1536], ["Ga", 0.3333, 1.0, 0.1536], ["Ga", 0.1667, 0.1667, 0.1536], ["Ga", 0.3333, 0.5, 0.1536], ["Ga", 0.5, 0.8333, 0.1536], ["Ga", 0.5, 0.3333, 0.1536], ["Ga", 0.6667, 0.6667, 0.1536], ["Ga", 0.8333, 1.0, 0.1536], ["Ga", 0.6667, 0.1667, 0.1536], ["Ga", 0.8333, 0.5, 0.1536], ["Ga", 0.0, 0.8333, 0.1536], ["Ga", 1.0, 0.3333, 0.1536], ["N", 0.0, 0.5, 0.1662], ["N", 0.1667, 0.8333, 0.1662], ["N", 0.0, 0.0, 0.1662], ["N", 0.1667, 0.3333, 0.1662], ["N", 0.3333, 0.6667, 0.1662], ["N", 0.3333, 0.1667, 0.1662], ["N", 0.5, 0.5, 0.1662], ["N", 0.6667, 0.8333, 0.1662], ["N", 0.5, 0.0, 0.1662], ["N", 0.6667, 0.3333, 0.1662], ["N", 0.8333, 0.6667, 0.1662], ["N", 0.8333, 0.1667, 0.1662], ["Ga", 0.0, 0.5, 0.2048], ["Ga", 0.1667, 0.8333, 0.2048], ["Ga", 0.0, 0.0, 0.2048], ["Ga", 0.1667, 0.3333, 0.2048], ["Ga", 0.3333, 0.6667, 0.2048], ["Ga", 0.3333, 0.1667, 0.2048], ["Ga", 0.5, 0.5, 0.2048], ["Ga", 0.6667, 0.8333, 0.2048], ["Ga", 0.5, 0.0, 0.2048], ["Ga", 0.6667, 0.3333, 0.2048], ["Ga", 0.8333, 0.6667, 0.2048], ["Ga", 0.8333, 0.1667, 0.2048], ["N", 0.1667, 0.6667, 0.2174], ["N", 0.3333, 1.0, 0.2174], ["N", 0.1667, 0.1667, 0.2174], ["N", 0.3333, 0.5, 0.2174], ["N", 0.5, 0.8333, 0.2174], ["N", 0.5, 0.3333, 0.2174], ["N", 0.6667, 0.6667, 0.2174], ["N", 0.8333, 1.0, 0.2174], ["N", 0.6667, 0.1667, 0.2174], ["N", 0.8333, 0.5, 0.2174], ["N", 0.0, 0.8333, 0.2174], ["N", 1.0, 0.3333, 0.2174], ["H", 0.3333, 1.0, 0.2375], ["H", 0.1667, 0.1667, 0.2375], ["H", 0.3333, 0.5, 0.2375], ["H", 0.5, 0.8333, 0.2375], ["H", 0.6667, 0.6667, 0.2375], ["H", 0.6667, 0.1667, 0.2375], ["H", 0.8333, 0.5, 0.2375], ["H", 0.0, 0.8333, 0.2375], ["H", 1.0, 0.3333, 0.2375], ["Ba", 0.6156, 0.1902, 0.8182], ["O", 0.2928, 0.1541, 0.5915], ["O", 0.1225, 0.8657, 0.7891], ["O", 0.9933, 0.4605, 0.5883], ["O", 0.4402, 0.7213, 0.8103], ["Ba", 0.5668, 0.8071, 0.614], ["Ba", 0.6167, 0.8519, 0.8469], ["O", 0.0676, 0.502, 0.9634], ["O", 0.6194, 0.1016, 0.8737], ["O", 0.163, 0.2763, 0.7351], ["O", 0.2137, 0.2583, 0.8223], ["O", 0.1059, 0.0158, 0.7195], ["Ba", 0.4297, 0.4823, 0.8122], ["O", 0.9773, 0.142, 0.6972], ["O", 0.2304, 0.7347, 0.6829], ["Si", 0.8353, 0.8485, 0.9528], ["Ba", 0.9526, 0.5874, 0.6927], ["O", 0.4054, 0.8326, 0.8743], ["O", 0.8414, 0.6988, 0.7367], ["O", 0.6728, 0.0218, 0.7263], ["O", 0.0239, 0.603, 0.84], ["O", 0.857, 0.1784, 0.5901], ["Si", 0.4969, 0.3404, 0.9538], ["Si", 0.3794, 0.7839, 0.6681], ["O", 0.7636, 0.7157, 0.8435], ["Ba", 0.4678, 0.1184, 0.6153], ["O", 0.1085, 0.0895, 0.8874], ["Si", 0.449, 0.9986, 0.8744], ["O", 0.5057, 0.4824, 0.9652], ["O", 0.8362, 0.8459, 0.5749], ["O", 0.0193, 0.3411, 0.6312], ["Ba", 0.633, 0.145, 0.9317], ["Ba", 0.8876, 0.6427, 0.8046], ["Ba", 0.233, 0.9823, 0.6785], ["O", 0.4599, 0.0578, 0.7045], ["Ba", 0.8398, 0.4176, 0.8709], ["O", 0.9883, 0.3103, 0.8787], ["Ba", 0.8895, 0.2874, 0.7361], ["O", 0.181, 0.3413, 0.9648], ["O", 0.5827, 0.6645, 0.7355], ["Ba", 0.9897, 0.1491, 0.8454], ["O", 0.5405, 0.9886, 0.5884], ["Ba", 0.7838, 0.8632, 0.7022], ["O", 0.6896, 0.8397, 0.9624], ["O", 0.4679, 0.2756, 0.7806], ["Ba", 0.5634, 0.3419, 0.6868], ["O", 0.3652, 0.201, 0.9665], ["O", 0.2545, 0.231, 0.6873], ["Ba", 0.1971, 0.1305, 0.7772], ["Ba", 0.2985, 0.5655, 0.7187], ["Ba", 0.1963, 0.5596, 0.8743], ["O", 0.6636, 0.3713, 0.5913], ["Ba", 0.3577, 0.2387, 0.8723], ["O", 0.7936, 0.8464, 0.6457], ["Ba", 0.9093, 0.5721, 0.9393], ["O", 0.341, 0.6315, 0.9656], ["O", 0.7611, 0.6112, 0.6214], ["O", 0.2286, 0.4979, 0.9225], ["O", 0.1312, 0.828, 0.5895], ["Ba", 0.9843, 0.8125, 0.8788], ["O", 0.7425, 0.3655, 0.7767], ["Ba", 0.3096, 0.4194, 0.6265], ["Si", 0.6596, 0.5699, 0.8596], ["Ba", 0.1465, 0.8055, 0.7433], ["O", 0.8264, 0.7067, 0.9654], ["Ba", 0.1445, 0.6642, 0.6211], ["O", 0.5291, 0.3761, 0.6343], ["Si", 0.6149, 0.3858, 0.7682], ["O", 0.4713, 0.979, 0.9621], ["O", 0.7451, 0.6228, 0.6749], ["O", 0.1306, 0.3144, 0.5882], ["Si", 0.6803, 0.6025, 0.7439], ["O", 0.075, 0.5487, 0.7327], ["O", 0.3819, 0.028, 0.9007], ["O", 0.7238, 0.0398, 0.8118], ["O", 0.3789, 0.6517, 0.6541], ["O", 0.6433, 0.3437, 0.9629], ["Si", 0.2054, 0.4905, 0.954], ["O", 0.4834, 0.3375, 0.9223], ["Si", 0.995, 0.3222, 0.5998], ["O", 0.7999, 0.3352, 0.6898], ["Ba", 0.6013, 0.8664, 0.7726], ["O", 0.5056, 0.848, 0.691], ["Ba", 0.3059, 0.7883, 0.9303], ["O", 0.8337, 0.1858, 0.9604], ["O", 0.6514, 0.553, 0.7763], ["Ba", 0.005, 0.2023, 0.9224], ["Si", 0.5116, 0.9541, 0.7161], ["O", 0.7339, 0.574, 0.8877], ["O", 0.6188, 0.4312, 0.7363], ["O", 0.6373, 0.4356, 0.8416], ["Ba", 0.1969, 0.0296, 0.9342], ["Ba", 0.5577, 0.6137, 0.9204], ["O", 0.9764, 0.9879, 0.964], ["Si", 0.1286, 0.1711, 0.7097], ["O", 0.0639, 0.6598, 0.901], ["Ba", 0.0334, 0.9657, 0.6102], ["O", 0.5352, 0.5221, 0.5912], ["O", 0.1377, 0.8116, 0.9619], ["O", 0.4067, 0.904, 0.6465], ["O", 0.4073, 0.8492, 0.7393], ["O", 0.3338, 0.6462, 0.5921], ["O", 0.9896, 0.7756, 0.6497], ["Ba", 0.2583, 0.7983, 0.8208], ["O", 0.5063, 0.557, 0.8649], ["Ba", 0.8305, 0.1723, 0.6629], ["Si", 0.6245, 0.469, 0.6097], ["Si", 0.8183, 0.7126, 0.6484], ["O", 0.8438, 0.8413, 0.9213], ["O", 0.3865, 0.0337, 0.8477]]}, "definitions": "The barrier for holes is the channel's valence edge less the insulator's, and that for electrons is the insulator's conduction edge less the channel's. By our own rule, the glass's valence edge passes over one filled level for every 20 anions, which in oxides usually puts it 0.2 to 0.7 eV under the highest, and with nitrogen can put it further. Its conduction edge passes over up to as many empty levels that are spread over fewer than ten atoms.", "run_times": ["r²SCAN and HSE06 on the channel's crystal (4 atoms): 11 s on 16 vCPUs (Intel Xeon).", "melt, quench and vibrations of the glass with PET-MAD, 6 runs (99 atoms): 3,023 to 3,166 s each on 4 vCPUs (AMD EPYC).", "r²SCAN relaxation of the glass in the DFT code, 6 runs (99 atoms): 298 to 809 s each on 16 vCPUs (AMD EPYC, Intel Xeon).", "levels of the glass in the DFT code, once with HSE06 and twice with dielectric-dependent PBE0, 6 runs (99 atoms): 233 to 550 s each on 16 vCPUs (AMD EPYC, Intel Xeon).", "melt and quench of the insulator on the channel with PET-MAD, 10 runs (278 atoms): 773 to 8,882 s each on 16 vCPUs (AMD EPYC, Intel Xeon).", "r²SCAN relaxation of the stack in the DFT code, 10 runs (368 atoms): 432 to 838 s each on 16 vCPUs (AMD EPYC)."]}